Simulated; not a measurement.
{"formula": "V3W5", "space_group": "Im-3m", "property": "core-level shift in X-ray photoemission", "of": {"line": "W 4f", "reference": "tungsten, in space group 229"}, "method": {"name": "r²SCAN without spin–orbit coupling, with a core electron lifted to the Fermi level on one atom in a supercell of 32 atoms, and the valence electrons relaxed (ΔSCF). Our own script subtracts the reference crystal's result", "program": "VASP 6.6.1", "known_error": "In our tests on 43 lines of metals it missed the measured shifts by 0.3 eV on average, and Pd's and Pt's in intermetallics were about 0.6 too high."}, "notes": ["The sites of W are numbered as the structure lists them, and a value without a site is the mean over its atoms.", "A positive shift is a higher binding energy than the reference's. The initial-state part is from the level's depth in the ground state, and the screening part is positive where the hole is screened less well than in the reference. Satellites, vibrations and surfaces are left out.", "The level's depth is from the crystal's own cell, and the screening part from two runs of the supercell with the same settings, with the hole and without. There the hole's atom is a species of its own, and the others may have softer PAW files.", "The reference was calculated at its measured structure."], "values": {"binding_energy_from_the_fermi_level_eV": 30.51, "binding_energy_shift_eV": -0.89, "initial_state_part_eV": -0.83, "screening_part_eV": -0.05, "binding_energy_from_the_fermi_level_by_site_eV": {"W1": 30.59, "W2": 30.49}, "binding_energy_shift_by_site_eV": {"W1": -0.81, "W2": -0.91}, "initial_state_part_by_site_eV": {"W1": -0.87, "W2": -0.83}, "screening_part_by_site_eV": {"W1": 0.05, "W2": -0.08}, "counted_from": "the Fermi level", "reference_counted_from": "the Fermi level"}, "structure": {"cell": {"a": 6.191}, "sites": [["V", "6b", 0, 0.5, 0.5], ["W", "2a", 0, 0, 0], ["W", "8c", 0.25, 0.25, 0.25]], "relaxed_in": "r²SCAN", "starting_structure": "a calculated one from the Alexandria database"}, "ground_state": {"method": "r²SCAN", "program": "our DFT code", "energy_above_hull_meV_per_atom": 9, "magnetic_order": "none"}, "run_times": {"this_property": ["VASP, r²SCAN ground state with its core levels, 2 runs: 26 s (1 atom, 24×24×24 k-mesh) and 64 s (8 atoms, 9×9×9 k-mesh) on 16 vCPUs (AMD EPYC).", "VASP, r²SCAN ΔSCF core-level binding energy from a ground state and a core-hole run, 3 runs (4×4×4 k-mesh): from 5.2 min (27 atoms) to 12 min (32 atoms) on 16 vCPUs, summing to 23 min.", "Together these used 6.6 vCPU-hours.", "Its runs, timed or not, include those on its reference."]}}